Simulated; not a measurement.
{"formula": "Ba2In3Sn", "space_group": "Cm", "property": "surface energy and work function", "of": {"face": "(0 0 1)", "terminations": ["Ba, with Sn at 0.39 Å beneath it as cut", "Ba, with In at 0.41 Å beneath it as cut"]}, "method": {"name": "r²SCAN on a slab", "program": "dft", "known_error": "In our r²SCAN tests, work functions were 0.2 eV too low on average and up to 0.7 (37 faces of 16 crystals), and five elements' mean surface energies within 21% of measurement; compounds' are untested."}, "notes": ["The surface stress is rough: in our test on one face of a metal, it went from 0.8 to 1.9 N/m with the mesh and the thickness.", "The cut breaks 13.0 Ba–In (3.77 to 4.02 Å), 9.8 Ba–Ba (4.02 to 4.50 Å) and 6.5 Ba–Sn (3.75 Å) bonds per nm², for the two new faces together.", "The slab's two sides differ, so its energy and stress are their means, and any pair of numbers is in the order of the terminations.", "The slab is bare and stoichiometric. A learned potential (PET-OMat) chose its cut and starting positions, from which r²SCAN relaxed it, with its middle held. A reconstruction may have been missed, and no other thickness was tried.", "The values leave out spin–orbit coupling."], "caution": "Some of these results are doubtful; see the notes after them.", "values": {"mean_surface_energy_J_per_m2": 0.37, "work_function_eV": [2.31, 2.43], "mean_tensile_surface_stress_averaged_over_directions_N_per_m": 0.6, "outer_atoms_move_out_from_slab_middle_A": [{"Ba": -0.02}, {"Ba": -0.02}]}, "structure": {"cell": {"a": 12.363, "b": 4.962, "c": 8.301, "beta": 128.23}, "sites": [["Ba", "2a", 0, 0, 0], ["Ba", "2a", 0.113, 0, 0.6381], ["In", "2a", 0.3733, 0, 0.575], ["In", "2a", 0.41, 0, 0.2499], ["In", "2a", 0.7105, 0, 0.3999], ["Sn", "2a", 0.7371, 0, 0.0593]], "relaxed_in": "r²SCAN", "starting_structure": "a calculated one from the Alexandria database", "slab": {"atoms": 18, "thickness_A": 19.6, "surface_cell": {"a": 4.96, "b": 6.66, "gamma": 111.9}}}, "ground_state": {"method": "r²SCAN", "program": "dft", "energy_above_hull_meV_per_atom": 43, "magnetic_order": "none"}, "notes_on_the_results": {"notes": ["The atoms of so soft a crystal can stay where the learned potential left them, with forces under the limit, so the outer atoms' moves are unsure."]}, "run_times": {"this_property": ["The learned potential PET-OMat, first guess at the structure, which DFT may not use (6 atoms): 8 s on 4 vCPUs (AMD EPYC).", "The learned potential PET-OMat, screening and relaxations of candidate slabs, 3 runs (at most 112 atoms): from 37 s (1 face) to 3.9 min (15 faces) on 16 vCPUs (AMD EPYC), summing to 5.2 min.", "r²SCAN relaxation in a fixed cell, 4 runs (cell with vacuum): from 52 s (18 atoms, 64 k-points, 5 steps) to 3.8 min (48 atoms, 24 k-points, 7 steps) on 16 vCPUs (Intel Xeon), summing to 8.3 min.", "r²SCAN single point, 8 runs: from 23 s (18 atoms, 121 k-points, cell with vacuum) to 1.7 min (48 atoms, 44 k-points, cell with vacuum) on 16 vCPUs, summing to 7.4 min.", "Together these used 5.6 vCPU-hours.", "These runs were for 4 cuts of its faces together."]}}